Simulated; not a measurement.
{"material": "amorphous SiO₂/largely crystalline HfO₂ with an oxide layer of 75% Ag and 25% Be", "family": "dipole layers between amorphous silica and largely crystalline hafnia", "design": {"dopant": "Be", "codopant": "Ag", "share": 75}, "added_cations_1e14_per_cm2": {"Ag": 5.44, "Be": 1.81}, "method": "Learned potentials made this structure. NEP89 quenched the two films, and PET-MAD relaxed them, and then, with every mass set to 25 u, melted the middle of the stack at 5000 K, held it at 3200 K for 4.5 ps, cooled it to 1400 K in 9 ps and then to 100 K, and relaxed it. r²SCAN at 500 eV (PAW, Γ point, dipole correction) then relaxed it for up to 12 steps, towards 0.12 eV/Å. Atoms tagged 0 stayed where the potentials put them, and those tagged 2 moved as one body. The undoped stacks' and crystalline oxides' values were calculated beforehand in the DFT code, with the same PAW files. A threshold shift is the vacuum step of a blank, which is the same stack with a layer of HfO₂, less this stack's.", "check_against_measurements": "This method missed its check: for six elements, differences between mean shifts were 0.32 V off, where 0.25 was allowed and predicting no change gives 0.44. That supports a large change's direction, and not its size. The other quantities are unchecked. No measured shift was compared for Ag. No measured shift was compared for Be.", "limits": "There is no silicon channel, gate metal or fixed charge, and the layer was put at the interface by hand. The potentials have no explicit long-range electrostatics. PET-MAD's energies favour large dipoles more than r²SCAN's do, so it probably exaggerates differences between layers. The slab's free faces can set its gap. The melt's height is fixed by an assumed volume for each oxide, which the added thickness mostly repeats.", "note": "This is one small glass. Its step scatters from glass to glass by 0.6 to 1.2 V, depending on the layer, so only the mean of many is a prediction. A state's shares are as the DFT code divides it among the atoms, and another division would give other shares.", "zero_of_the_shifts": "The blank only adds HfO₂ to HfO₂, which should shift nothing, yet its vacuum step lies 0.26 ± 0.05 V from that of the stack with no layer, for an unknown cause. So the zero of these shifts is unsure by about that much, and those from the blank were mostly more negative than the measured ones.", "threshold_shift_of_all_cells_V": {"mean": -0.872, "standard_error": 0.078, "cells": 122, "mean_from_the_stack_with_no_layer": -0.612}, "r2SCAN": {"vacuum_step_hafnia_less_silica_eV": -1.066, "slab_gap_eV": 2.106, "highest_filled_state_shares": {"Si": 0.01, "O": 0.56, "Hf": 0.01, "Be": 0.0, "Ag": 0.41}, "lowest_empty_state_shares": {"Si": 0.01, "O": 0.38, "Hf": 0.04, "Be": 0.0, "Ag": 0.56}, "threshold_shift_V": 0.215, "largest_force_left_eV_per_angstrom": 0.103, "dopants": {"Ag": {"effective_coordination_number": 2.62, "oxygen_bond_angstrom": 2.298, "share_of_its_oxygens_on_Si": 0.17, "share_of_its_oxygens_on_Hf": 0.83}, "Be": {"effective_coordination_number": 3.75, "oxygen_bond_angstrom": 1.628, "share_of_its_oxygens_on_Si": 0.25, "share_of_its_oxygens_on_Hf": 0.75}}, "Si_O_Si_bridges": 44, "oxygens_on_one_Si": 8, "O_O_bonds": 0}, "structure_from_the_learned_potentials": {"cell_angstrom": [10.5, 10.5, 28.0], "elements": "Si O Si O O O O O O Si O O O O Si Si O Si O Si O O O O Si O Si Si O O Si O O Si Si Si O O O Si O Si O O O Si Si Si Si O O O O O O O O O O O Si Si O O Si O O Si O O O O O O O Hf Hf O O Hf O O O Hf O O Hf O Hf O O Hf O Hf O O Hf Hf O O Hf O O Hf O O O O Hf Hf Hf O O O O O Hf O Hf O O O O O O O O Hf Hf O O O Hf Hf Hf O O O O O O Hf Hf O O Be O Be Ag Ag O O Ag Ag O Ag Ag", "tags": "0001010000110101000111100111100111110110010100100001100100011101111000111121211111212121212121111122121121212222111221222221121112212212122212221111111111111", "positions_angstrom": [[9.522, 5.212, 6.276], [1.116, 10.161, 7.487], [8.882, 2.516, 6.27], [2.829, 9.453, 11.616], [2.77, 6.05, 5.444], [8.098, 2.468, 12.8], [8.828, 3.955, 5.492], [6.67, 3.954, 8.842], [2.35, 8.626, 5.562], [1.227, 9.735, 5.897], [2.233, 4.921, 9.946], [8.277, 5.484, 12.125], [7.623, 1.512, 6.002], [4.306, 8.209, 9.933], [9.323, 7.994, 6.216], [3.488, 4.525, 8.985], [2.025, 3.406, 5.181], [4.542, 7.228, 8.727], [2.175, 1.933, 7.232], [3.309, 0.27, 10.749], [8.395, 1.082, 10.432], [0.826, 1.632, 9.617], [2.671, 1.556, 11.475], [5.944, 7.46, 7.908], [6.15, 8.318, 6.528], [4.92, 0.208, 10.777], [1.712, 6.245, 10.722], [10.146, 7.906, 9.301], [2.921, 0.242, 9.185], [8.635, 5.38, 7.644], [1.447, 2.0, 5.775], [7.116, 9.304, 10.258], [6.265, 2.423, 10.856], [6.045, 9.724, 11.411], [9.322, 5.591, 10.957], [1.014, 1.78, 11.317], [1.71, 0.561, 5.054], [4.23, 3.142, 9.381], [5.263, 8.502, 12.187], [3.375, 7.465, 6.012], [9.518, 6.581, 5.434], [7.432, 1.588, 11.642], [7.717, 8.217, 6.108], [4.553, 5.712, 9.254], [3.365, 7.484, 7.638], [2.111, 4.739, 6.158], [6.406, 2.204, 19.21], [8.258, 4.146, 8.619], [6.875, 0.624, 7.169], [3.033, 4.495, 7.453], [9.944, 7.774, 7.722], [6.865, 0.232, 12.407], [0.235, 0.601, 12.071], [5.924, 9.937, 6.621], [8.842, 2.826, 7.867], [9.752, 9.403, 9.745], [4.935, 7.755, 5.557], [0.576, 4.932, 6.656], [10.242, 9.147, 5.528], [1.147, 7.425, 9.757], [8.35, 10.187, 9.607], [5.788, 2.678, 9.309], [5.98, 1.523, 8.161], [9.13, 6.928, 10.093], [3.802, 8.182, 11.472], [9.117, 4.313, 9.984], [0.406, 5.714, 11.587], [1.67, 0.915, 8.384], [10.326, 1.927, 5.898], [8.086, 10.448, 8.014], [0.766, 3.182, 12.068], [2.914, 6.831, 11.682], [8.207, 6.208, 19.294], [1.365, 8.605, 19.232], [1.289, 4.644, 22.941], [8.129, 4.25, 13.651], [8.294, 6.089, 21.411], [3.183, 3.808, 18.483], [7.682, 1.231, 18.915], [10.102, 7.67, 18.855], [8.152, 4.6, 15.727], [1.788, 2.424, 17.038], [6.537, 2.254, 20.935], [1.185, 4.397, 17.972], [1.282, 2.201, 22.879], [5.037, 8.945, 18.994], [3.038, 3.496, 22.518], [3.258, 6.693, 17.318], [6.539, 3.503, 22.522], [1.031, 5.998, 19.206], [4.792, 9.895, 22.938], [8.206, 4.874, 17.728], [10.036, 7.496, 20.92], [3.3, 8.091, 18.83], [1.241, 0.889, 19.306], [1.122, 7.364, 14.832], [8.356, 10.228, 17.643], [2.896, 1.558, 18.505], [6.542, 10.223, 21.125], [8.295, 9.901, 22.936], [9.99, 6.271, 15.258], [3.042, 4.967, 21.126], [4.461, 4.894, 15.866], [6.612, 7.775, 18.741], [10.038, 10.222, 21.114], [4.955, 1.472, 19.153], [3.037, 2.246, 20.93], [6.454, 3.641, 18.425], [4.792, 0.838, 21.416], [10.042, 8.75, 22.504], [1.29, 0.835, 21.403], [10.031, 2.25, 20.924], [10.305, 9.535, 17.635], [6.213, 4.789, 13.768], [10.121, 4.744, 13.939], [8.29, 2.208, 22.887], [4.792, 6.086, 21.414], [8.073, 6.951, 14.657], [3.043, 8.749, 22.508], [6.552, 7.502, 20.929], [3.046, 7.495, 20.925], [3.044, 10.219, 21.117], [4.786, 4.647, 22.946], [2.787, 10.116, 17.835], [8.377, 8.814, 19.177], [1.291, 7.453, 22.873], [7.005, 8.977, 17.058], [4.585, 5.074, 17.834], [6.119, 6.228, 15.132], [8.302, 7.458, 22.886], [6.541, 4.974, 21.132], [8.727, 0.594, 15.802], [8.29, 0.842, 21.409], [1.291, 6.081, 21.407], [2.815, 6.158, 15.177], [4.785, 2.204, 22.892], [6.412, 6.194, 17.227], [4.797, 7.454, 22.884], [8.291, 4.652, 22.943], [10.041, 4.968, 21.122], [4.846, 6.392, 19.33], [6.547, 8.751, 22.514], [10.037, 3.498, 22.514], [1.293, 9.895, 22.928], [9.524, 6.544, 17.196], [1.23, 9.978, 18.457], [1.168, 5.173, 16.207], [0.849, 4.518, 12.875], [9.795, 0.786, 13.88], [10.472, 1.599, 16.466], [2.249, 4.857, 13.671], [4.472, 7.155, 14.603], [4.238, 4.246, 12.944], [1.619, 2.684, 14.535], [9.794, 3.775, 18.068], [0.752, 9.473, 15.394], [8.258, 9.095, 14.801]]}, "structure_after_r2SCAN": {"cell_angstrom": [10.5, 10.5, 28.0], "elements": "Si O Si O O O O O O Si O O O O Si Si O Si O Si O O O O Si O Si Si O O Si O O Si Si Si O O O Si O Si O O O Si Si Si Si O O O O O O O O O O O Si Si O O Si O O Si O O O O O O O Hf Hf O O Hf O O O Hf O O Hf O Hf O O Hf O Hf O O Hf Hf O O Hf O O Hf O O O O Hf Hf Hf O O O O O Hf O Hf O O O O O O O O Hf Hf O O O Hf Hf Hf O O O O O O Hf Hf O O Be O Be Ag Ag O O Ag Ag O Ag Ag", "tags": "0001010000110101000111100111100111110110010100100001100100011101111000111121211111212121212121111122121121212222111221222221121112212212122212221111111111111", "positions_angstrom": [[9.522, 5.212, 6.276], [1.116, 10.161, 7.487], [8.882, 2.516, 6.27], [2.787, 9.43, 11.61], [2.77, 6.05, 5.444], [8.038, 2.44, 12.76], [8.828, 3.955, 5.492], [6.67, 3.954, 8.842], [2.35, 8.626, 5.562], [1.227, 9.735, 5.897], [2.206, 4.904, 9.956], [8.1, 5.518, 12.008], [7.623, 1.512, 6.002], [4.277, 8.19, 9.943], [9.323, 7.994, 6.216], [3.468, 4.532, 8.991], [2.025, 3.406, 5.181], [4.542, 7.228, 8.727], [2.175, 1.933, 7.232], [3.263, 0.259, 10.768], [8.371, 1.06, 10.423], [0.772, 1.572, 9.595], [2.591, 1.544, 11.483], [5.944, 7.46, 7.908], [6.15, 8.318, 6.528], [4.87, 0.199, 10.82], [1.651, 6.21, 10.744], [10.126, 7.896, 9.302], [2.92, 0.255, 9.192], [8.635, 5.38, 7.644], [1.447, 2.0, 5.775], [7.06, 9.297, 10.23], [6.223, 2.386, 10.832], [5.998, 9.694, 11.405], [9.237, 5.595, 10.932], [0.91, 1.699, 11.289], [1.71, 0.561, 5.054], [4.214, 3.146, 9.373], [5.218, 8.475, 12.194], [3.375, 7.465, 6.012], [9.518, 6.581, 5.434], [7.386, 1.552, 11.616], [7.717, 8.217, 6.108], [4.537, 5.713, 9.254], [3.365, 7.484, 7.638], [2.111, 4.739, 6.158], [5.849, 1.732, 19.042], [8.258, 4.146, 8.619], [6.875, 0.624, 7.169], [3.033, 4.495, 7.453], [9.944, 7.774, 7.722], [6.839, 0.193, 12.387], [0.202, 0.484, 12.054], [5.924, 9.937, 6.621], [8.842, 2.826, 7.867], [9.723, 9.387, 9.757], [4.935, 7.755, 5.557], [0.576, 4.932, 6.656], [10.242, 9.147, 5.528], [1.113, 7.393, 9.767], [8.321, 10.165, 9.604], [5.772, 2.685, 9.292], [5.98, 1.523, 8.161], [9.086, 6.927, 10.056], [3.755, 8.149, 11.479], [9.116, 4.3, 9.972], [0.316, 5.681, 11.579], [1.67, 0.915, 8.384], [10.326, 1.927, 5.898], [8.086, 10.448, 8.014], [0.567, 3.099, 11.968], [2.847, 6.813, 11.699], [7.695, 5.765, 19.14], [0.844, 8.176, 19.062], [0.732, 4.15, 22.778], [7.802, 4.249, 13.51], [7.737, 5.596, 21.248], [2.728, 3.37, 18.264], [7.108, 0.762, 18.698], [9.554, 7.267, 18.722], [7.638, 4.187, 15.578], [1.269, 2.035, 16.862], [5.98, 1.76, 20.772], [0.755, 4.018, 17.781], [0.726, 1.707, 22.715], [4.453, 8.465, 18.82], [2.481, 3.003, 22.354], [2.813, 6.233, 17.168], [5.982, 3.01, 22.358], [0.565, 5.568, 19.064], [4.235, 9.401, 22.774], [7.779, 4.453, 17.546], [9.479, 7.002, 20.757], [2.75, 7.553, 18.704], [0.714, 0.415, 19.139], [0.848, 7.188, 14.826], [7.8, 9.752, 17.431], [2.344, 1.094, 18.301], [5.985, 9.73, 20.961], [7.738, 9.408, 22.772], [9.768, 6.057, 15.18], [2.485, 4.474, 20.962], [4.122, 4.579, 15.665], [6.073, 7.324, 18.597], [9.482, 9.729, 20.95], [4.395, 1.007, 18.97], [2.48, 1.753, 20.766], [5.919, 3.176, 18.264], [4.235, 0.344, 21.252], [9.485, 8.256, 22.34], [0.733, 0.341, 21.239], [9.474, 1.756, 20.76], [9.738, 9.064, 17.494], [5.845, 4.688, 13.514], [9.843, 4.61, 13.822], [7.733, 1.714, 22.724], [4.235, 5.592, 21.251], [7.777, 6.543, 14.565], [2.486, 8.255, 22.344], [5.995, 7.008, 20.766], [2.489, 7.001, 20.762], [2.487, 9.726, 20.954], [4.229, 4.153, 22.782], [2.161, 9.709, 17.516], [7.807, 8.393, 19.028], [0.735, 6.96, 22.71], [6.486, 8.455, 16.863], [4.187, 4.583, 17.655], [5.735, 5.941, 15.037], [7.745, 6.964, 22.722], [5.984, 4.48, 20.968], [8.262, 0.107, 15.599], [7.733, 0.348, 21.246], [0.734, 5.587, 21.244], [2.515, 5.926, 15.059], [4.228, 1.71, 22.728], [5.974, 5.75, 17.133], [4.24, 6.96, 22.72], [7.734, 4.158, 22.779], [9.484, 4.474, 20.958], [4.302, 5.894, 19.173], [5.99, 8.258, 22.35], [9.48, 3.004, 22.35], [0.736, 9.401, 22.765], [9.089, 6.099, 17.082], [0.68, 9.531, 18.269], [0.797, 4.856, 16.046], [0.626, 4.401, 12.798], [9.565, 0.418, 13.761], [9.898, 1.251, 16.346], [2.007, 4.676, 13.564], [4.15, 6.974, 14.568], [3.905, 3.754, 12.72], [1.14, 2.46, 14.44], [9.372, 3.351, 17.855], [0.756, 9.38, 15.454], [8.037, 8.661, 14.59]]}, "run_times": ["melt and quench of 2 cells with the learned potential PET-MAD, 64 runs (157 atoms): 2,013 to 5,368 s each on 4 vCPUs (AMD EPYC, Intel Xeon).", "r²SCAN relaxation, 124 runs (157 atoms): 107 to 749 s each on 16 vCPUs (AMD EPYC, Intel Xeon).", "HSE06 single point, 4 runs (157 atoms): 592 to 692 s each on 16 vCPUs (AMD EPYC)."]}